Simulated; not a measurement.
{"formula": "Sc6NiRh2", "space_group": "Fmmm", "property": "electric field gradients and quadrupole couplings", "method": {"name": "r²SCAN", "program": "our DFT code", "known_error": "In our tests on 74 crystals, none a known magnet or with a U, 83 quadrupole couplings lay typically 10% from the measured ones, but small ones can be far off, and in four salts with nearly degenerate d orbitals Fe's Mössbauer splittings were mostly 1.6 to 3 times too large."}, "notes": ["The gradients are for atoms at rest. Vzz is the tensor's principal value of largest size. A coupling is the size of eQVzz/h, for the isotope's tabulated quadrupole moment Q (Stone, IAEA, INDC(NDS)-0833, 2021). A site's number counts its element's sites in the structure's order.", "The gradient at Ni is less sure than the known error says. In our repeats of gradients over 0.3 × 10²¹ V/m² that passed our other checks, our DFT code's and VASP's sizes differed by over a quarter at 17 of 48 sites of Ni and 12 of 44 of Ir, against 4% of all others.", "The gradients are those of the magnetic state, whose order, uneven filling of the orbitals or slight distortion can give a site a gradient or an asymmetry that the structure's symmetry forbids. Where it makes a site's atoms differ, the largest is given. An NQR line leaves out the hyperfine field of that order, which would split it.", "The remaining notes are on the crystal's structure and ground state.", "r²SCAN can give a metal moments that are too large, or that the real one lacks, and can choose the wrong order."], "caution": "Some of these results are doubtful; see the notes after them.", "structure": {"cell": {"a": 4.597, "b": 10.877, "c": 13.808}, "sites": [["Sc", "8h", 0, 0.3577, 0], ["Sc", "16m", 0, 0.1425, 0.166], ["Ni", "4a", 0, 0, 0], ["Rh", "8i", 0, 0, 0.3336]], "relaxed_in": "r²SCAN", "starting_structure": "a calculated one from the Alexandria database"}, "values": {"sites": {"Sc1": {"Vzz_1e21_V_per_m2": -1.03, "asymmetry": 0.93, "Vzz_axis": "along c", "isotope": "45Sc", "quadrupole_coupling_size_MHz": 5.48, "highest_NQR_line_MHz": 1.07}, "Sc2": {"Vzz_1e21_V_per_m2": 1.33, "asymmetry": 0.36, "Vzz_axis": "at 48° to its shortest bond (to Ni)", "isotope": "45Sc", "quadrupole_coupling_size_MHz": 7.07, "highest_NQR_line_MHz": 1.5}, "Ni": {"Vzz_1e21_V_per_m2": 0.74, "asymmetry": 0.36, "isotope": "61Ni", "quadrupole_coupling_size_MHz": 2.9, "highest_NQR_line_MHz": 1.48}, "Rh": {"Vzz_1e21_V_per_m2": -1.41, "asymmetry": 0.51}}}, "ground_state": {"method": "r²SCAN", "program": "our DFT code", "energy_above_hull_meV_per_atom": 67, "magnetic_order": "ferromagnetic"}, "notes_on_the_results": {"notes": ["At Ni and Rh, a coarser mesh of k-points may change the gradient by up to a quarter, or by 0.04 × 10²¹ V/m² where it is small.", "Where the asymmetry is near 1, Vzz's sign and axis say little."]}, "run_times": {"this_property": ["Our DFT code, r²SCAN single point with electric field gradients, 2 runs (9 atoms, spin-polarised): 90 s (1,280 k-points) and 2.1 min (2,592 k-points) on 16 vCPUs (Intel Xeon)."]}}